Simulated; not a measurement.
{"property": "migration barrier of a dopant or an impurity", "host": "SiO2", "host_structure": "α-quartz", "guest": "K", "defect": "interstitial K", "charge": 1, "unpaired_electrons": 0, "choice_of_charge": "Only this charge was tried. It needn't be the stable one at a given Fermi level.", "definition": "The highest point of the lowest path that was found on which the guest can travel without end in at least one direction, counted from the defect's lowest form (a form is a relaxed local minimum), at a fixed charge and spin. As for diffusion in equilibrium, the path needn't pass through that form, though a guest that starts there has to get out of it first. The guest may take a host atom's site while that atom stays beside it (within 3.3 Å for the lowest form, unless the path has a lower one, and about 4.7 Å on the way, or 0.3 Å more in the larger cell). It leaves out the energy to form the defect, and any trapping at others.", "method": "Plane-wave PAW DFT in our DFT code, on the host's r²SCAN lattice, with the supercell fixed and all atoms free. Forms were relaxed from many starts and joined by climbing-image elastic bands, in r²SCAN at 420 eV, in 72 sites with one mean-value k-point. The search then went on from its low forms and hops in 243 sites with the Γ point. In all it took 74 relaxations and 35 bands in r²SCAN. r²SCAN's barrier is from single points on the deciding structures, at 520 eV with one mean-value k-point. HSE06's adds to each of those the change from r²SCAN to HSE06 in the 72-site cell, where both relaxed the forms and the bands. HSE06 had no search of its own. The barrier has no spin polarisation. Single points at 420 eV, with the searches' k-points, then tested the lowest form and the highest saddle against r²SCAN's triplet and, if that lay under 2.5 eV above, against a start with opposite spins. Warnings about magnetism can come from those. A charged cell has a uniform background, and no correction, which would nearly cancel in a barrier. There is no zero-point, thermal, spin–orbit or added dispersion term.", "known_errors": "Against measured barriers of interstitials, r²SCAN missed 13 in covalent semiconductors, mostly silicon, by 0.11 eV on average (at worst 0.75 too low); 5 of H, Li and He in TiO₂, SnO₂ and In₂O₃ by 0.42 eV on average (at worst 1.15 too low); and 10 loosely measured ones, most in nitrides, by 0.43 eV on average (at worst 1.15 too low). HSE06 did about as well. None was of a halogen or in HfO₂, ZrO₂ or Al₂O₃, and a measured barrier can include trapping or be along a harder direction. The search can miss a lower form or path. A second one, with other random starts and twice the effort, moved 3 of 97 barriers by over 0.1 eV. VASP, on the same structures, came within 0.02 eV of 18 r²SCAN barriers of closed-shell defects in hosts with a gap, on average, and 0.11 at worst.", "migration_barrier_eV": {"r2SCAN": 0.2, "HSE06": 0.2}, "r2SCAN_barrier_is_for_travel": "along [0 0 1]", "directions": {"about": "These are r²SCAN's as relaxed, and those by extent count from form A. Directions and planes are in the conventional cell, and stand for their equivalents, which together may span more dimensions than one path does. All but the lowest had a lighter search, and so are upper bounds.", "r2SCAN_barriers_by_extent_of_travel_eV": {"along [0 0 1]": 0.2, "in all three dimensions": 1.28}}, "path": {"about": "Structures and energies here are r²SCAN's as relaxed, before the final single points, and energies count from form A. A letter stands for all of a form's copies by symmetry, and a hop may be taken either way. Up to five of the lowest forms are listed, with those on the path. Other atoms than those named may lie well off their sites.", "forms": {"A": {"r2SCAN_energy_eV": 0.0, "is": "K between the sites. Nearest to the guest are 8 O at 2.40 to 2.87 Å and 2 Si at 2.89 Å."}}, "hops": [{"hop": 1, "between": ["A", "A"], "largest_moves": "K by 2.1 Å", "r2SCAN_energies_along_it_eV": [0.0, 0.04, 0.16, 0.2, 0.17, 0.08, 0.02, 0.0], "is_the_highest": true}], "a_sequence_of_hops_that_repeats": [1], "at_the_highest_saddle": "Nearest to the guest are 4 O at 2.41 to 2.44 Å, 2 O at 2.89 Å and 2 Si at 2.94 to 2.98 Å."}, "r2SCAN_as_relaxed_by_sites_in_the_supercell_eV": {"72": 0.09, "243": 0.2, "72, for the larger cell's form and saddle": 0.12}, "structures": {"about": "The cells are the host's r²SCAN ones. The atoms are those within 4.5 Å of the guest, in Å from it, as r²SCAN relaxed them. The saddle needn't lie beside the lowest form.", "space_group": "P3_221 (154)", "conventional_cell_ang": [[4.921, 0.0, 0.0], [-2.46, 4.262, 0.0], [0.0, 0.0, 5.416]], "supercell_ang": [[-7.381, 12.785, 0.0], [-7.381, -12.785, 0.0], [0.0, 8.523, 16.249]], "lowest_form": ["K 0.00 0.00 0.00", "O -0.50 -2.34 -0.06", "O -0.50 2.34 0.06", "O 0.77 1.34 -2.04", "O 0.77 -1.33 2.05", "O -2.17 -0.80 -1.46", "O -2.17 0.80 1.46", "O 2.40 -0.61 -1.46", "O 2.40 0.61 1.47", "Si 0.70 -2.62 1.02", "Si 0.70 2.62 -1.02", "Si -1.91 -2.31 -0.88", "Si -1.90 2.31 0.89", "Si 1.63 0.11 -2.71", "Si 1.63 -0.11 2.71", "O 2.07 -2.65 0.20", "O 2.07 2.66 -0.20", "O 0.64 -0.99 -3.35", "O 0.64 0.99 3.35", "Si 3.04 -2.01 -0.93", "Si 3.05 2.01 0.93", "Si -3.13 -0.09 -2.60", "Si -3.12 0.10 2.60", "O -3.03 2.73 -0.16", "O -3.03 -2.73 0.16", "O -1.83 -3.29 -2.14", "O -1.83 3.29 2.14", "O -2.19 0.59 -3.72", "O -2.19 -0.59 3.73", "O 0.37 3.97 -1.79", "O 0.37 -3.97 1.79"], "highest_saddle": ["K 0.00 0.00 0.00", "O 2.00 1.15 0.68", "O 2.00 -1.16 -0.68", "O -2.03 -0.74 1.12", "O -2.03 0.73 -1.13", "O 0.14 1.61 -2.40", "O 0.14 -1.61 2.40", "Si 2.94 0.00 0.00", "Si -2.98 0.00 0.00", "Si -1.32 2.04 -1.82", "Si -1.32 -2.05 1.82", "O 0.37 1.63 2.70", "O 0.36 -1.63 -2.70", "Si 1.55 2.27 1.78", "Si 1.55 -2.28 -1.78", "O -1.06 3.09 -0.63", "O -1.06 -3.10 0.63", "O 0.96 3.54 1.01", "O 0.96 -3.55 -1.01", "O -2.10 2.36 2.32", "O -2.10 -2.37 -2.32", "O 3.78 0.63 -1.18", "O 3.78 -0.64 1.18", "O -3.85 1.12 0.73", "O -3.85 -1.13 -0.73", "Si -1.05 1.92 3.47", "Si -1.05 -1.93 -3.47", "Si -0.06 4.22 -0.04", "Si -0.06 -4.23 0.04", "Si 1.21 2.16 -3.52", "Si 1.21 -2.17 3.52"]}, "warnings_in_any_run_including_those_set_aside": {"cutoff_below_recommended": "The cutoff of 420 eV is below the recommended 500 eV.", "barrier_in_doubt": "The path is highest at an end point, so it has no barrier, to the accuracy of force_tolerance.", "neb_end_point": "The first end point is at least 0.064 eV higher than another geometry on the same side of the energy maximum, so the barrier from this end point is underestimated.", "lost_moment": "An atom or the cell lost its initial magnetic moment."}, "run_times": ["a first look at one charge, with several r²SCAN relaxations side by side, in our DFT code (73 atoms): 117 s on 16 vCPUs (AMD EPYC).", "a stretch of the search, which is many r²SCAN relaxations and elastic bands, in our DFT code, 2 runs (73 to 244 atoms): 1,677 to 2,119 s each on 16 vCPUs (AMD EPYC).", "r²SCAN single point, in our DFT code, 2 runs (73 atoms): 11 to 12 s each on 16 vCPUs (AMD EPYC).", "r²SCAN single point, at the higher cutoff and on the finer mesh, in our DFT code, 3 runs (244 atoms): 42 to 50 s each on 16 vCPUs (AMD EPYC).", "relaxations in r²SCAN and then in HSE06, in our DFT code (73 atoms): 66 s on 16 vCPUs (AMD EPYC).", "elastic bands in r²SCAN and then in HSE06, with their ends' relaxations, in our DFT code, 2 runs (73 atoms): 221 to 267 s each on 16 vCPUs (AMD EPYC).", "HSE06 single point, in our DFT code (73 atoms): 37 s on 16 vCPUs (AMD EPYC).", "r²SCAN single points that test a closed shell against spin-polarised states, in our DFT code, 3 runs (73 to 244 atoms): 31 to 110 s each on 16 vCPUs (AMD EPYC)."]}